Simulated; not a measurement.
{"material": "amorphous Ge₁₆Ag₁₃Te₄₂Se₂₉", "nominal_atomic_percent": {"Ag": 13.0, "Ge": 16.0, "Se": 29.0, "Te": 42.0}, "how_its_cells_were_made": "The learned potential PET-MAD-S 1.6 cooled 6 melts of about 100 atoms (starting temperature 900 to 1000 K) at 7.1 to 8 K/ps, under 1 GPa and with its pressure corrected to DFT's, to 45% of their starting temperature, and then to 300 K in a few ps. VASP, in r²SCAN+rVV10 without spin, then relaxed each glass's atoms and volume at 0 K. The melts were cooled under a load, which was chosen to bring six trial glasses near their measured densities. So fast a quench leaves more disorder than a real glass has, and the composition may really crystallise or unmix.", "cell": "Number 5 of 6. One cell's values scatter about the glass's.", "atoms_in_the_cell": {"Ag": 12, "Ge": 16, "Se": 28, "Te": 41}, "structure": {"method": "A learned potential's quench, last relaxed in r²SCAN+rVV10 by our DFT code.", "cubic_cell_side_angstrom": 14.266, "positions_angstrom": {"Ag": [[7.52, 4.84, 1.05], [6.84, 0.04, 5.56], [12.12, 9.25, 13.88], [8.92, 0.37, 8.01], [11.44, 1.48, 1.0], [10.72, 9.8, 11.4], [3.17, 3.45, 2.85], [1.37, 9.2, 12.79], [9.89, 8.37, 8.93], [0.0, 0.21, 12.74], [13.98, 5.23, 0.77], [13.45, 10.55, 11.42]], "Ge": [[1.22, 11.65, 0.49], [6.29, 1.14, 2.28], [2.82, 9.55, 6.12], [11.12, 11.73, 2.67], [10.43, 4.67, 3.16], [1.42, 5.65, 13.1], [12.18, 1.86, 10.81], [1.69, 4.19, 6.27], [1.75, 7.95, 3.7], [5.68, 0.34, 10.37], [3.46, 2.81, 9.14], [9.59, 4.24, 9.87], [14.03, 6.58, 4.3], [6.11, 11.75, 3.31], [9.82, 6.1, 12.49], [3.2, 12.03, 8.23]], "Se": [[12.73, 2.31, 13.07], [4.69, 10.97, 6.38], [1.93, 9.77, 8.3], [13.36, 6.82, 6.6], [12.58, 10.75, 4.2], [0.62, 4.36, 4.16], [7.41, 2.11, 4.06], [3.54, 12.0, 0.75], [9.51, 3.73, 12.21], [13.19, 10.27, 7.66], [1.01, 2.93, 1.26], [8.78, 6.47, 10.31], [1.06, 5.91, 7.78], [1.09, 12.71, 6.93], [0.2, 9.54, 0.9], [6.47, 13.53, 12.38], [10.16, 3.65, 1.07], [0.96, 12.08, 12.42], [3.45, 7.38, 5.27], [1.4, 7.22, 11.24], [1.53, 10.24, 4.24], [13.91, 0.5, 9.93], [5.56, 9.46, 2.71], [2.44, 7.54, 1.46], [8.59, 6.97, 14.23], [3.94, 0.82, 2.58], [0.83, 2.34, 7.46], [3.93, 5.32, 13.38]], "Te": [[11.19, 3.24, 5.21], [8.16, 0.98, 13.13], [12.18, 13.09, 0.59], [0.33, 13.54, 2.01], [5.98, 6.47, 7.75], [4.06, 10.24, 13.16], [7.18, 8.91, 7.99], [7.95, 11.64, 5.18], [9.84, 13.7, 4.0], [3.11, 0.46, 10.45], [5.99, 10.03, 10.28], [1.3, 3.61, 11.42], [12.17, 6.61, 2.45], [7.97, 5.43, 3.86], [4.22, 4.02, 5.57], [7.87, 3.03, 8.24], [9.7, 11.37, 13.33], [9.53, 11.14, 9.14], [3.69, 6.75, 9.68], [6.49, 13.31, 8.3], [12.06, 3.96, 9.21], [4.19, 13.16, 4.44], [10.45, 7.41, 6.25], [7.25, 13.08, 1.42], [9.86, 9.82, 1.38], [4.79, 1.67, 6.95], [6.13, 2.96, 10.43], [12.28, 1.28, 3.63], [1.23, 0.57, 5.61], [5.38, 7.67, 11.66], [4.37, 5.69, 1.61], [6.2, 2.64, 0.1], [12.6, 8.45, 9.81], [11.15, 13.63, 6.63], [2.16, 1.9, 13.47], [6.38, 9.53, 0.33], [12.3, 6.87, 12.45], [8.47, 8.17, 4.42], [12.13, 12.62, 9.5], [10.19, 0.12, 10.66], [10.97, 10.67, 6.42]]}}, "density": {"method": "The volume that VASP's r²SCAN+rVV10 gave after the learned potential's quench.", "known_error": "It was about 4% under the measured density in 32 chalcogenide glasses and films.", "g_per_cm3": 5.66}, "thermal_conductivity": {"method": "Calculated by the harmonic theory of Allen and Feldman, in r²SCAN+rVV10 without spin, by our plane-wave PAW DFT code. That relaxed the cell's atoms again at its volume, to 0.003 eV/Å, and found its force constants by perturbation theory, at 420 eV and Γ. They were interpolated to 4×4×4 wavevectors. The long-ranged forces of the Born charges are left out in this cell, where the filled and empty levels at that k-point, which may be a defect's, lie within 0.5 eV, and the levels there are smeared by 0.05 eV. A mode's diffusivity sums its couplings to the others by the heat flux, and we gave that sum's delta function a Gaussian's standard deviation of 0.32 meV, which is four spacings of the lower half of the modes. The modes have Bose–Einstein statistics, and the structure is frozen at every temperature. Anharmonicity, the long free paths of sound waves, any electrons' heat and a film's interfaces are left out.", "known_error": "It usually reads low, and it failed its check on changes. For about 35 chalcogenide glasses and films at room temperature, it gave a median of about 0.75 of the measured value, and 0.6 to 1.15 for eight in ten. Most bulk selenides read about 0.7, as did Ge₂Sb₂Te₅, the best-measured film, while one laboratory's films and two Te-rich glasses mostly read high. It followed the changes among bulk Ge–Ga–Se glasses, but among like tellurides it did worse than assuming none. Other temperatures are unchecked, and many such glasses soften or crystallise below 600 K.", "at_300_k_w_per_m_k": 0.141, "along_x_y_and_z_at_300_k_w_per_m_k": [0.133, 0.149, 0.142], "by_temperature_w_per_m_k": {"100 K": 0.133, "150 K": 0.138, "200 K": 0.14, "250 K": 0.141, "300 K": 0.141, "400 K": 0.142, "500 K": 0.142, "600 K": 0.142}}, "run_times": ["r²SCAN+rVV10 relaxation, perturbation theory and Allen–Feldman sums in our DFT code (97 atoms): 3,416 s on 16 vCPUs (AMD EPYC)."]}